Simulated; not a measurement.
{"formula": "FeBO3", "space_group": "R-3c", "property": "relaxed structure and ground state", "method": {"name": "BEEF-vdW", "program": "VASP 6.6.1", "in_general": "The crystal is relaxed with density functional theory in VASP, a plane-wave PAW code, using BEEF-vdW, a nonlocal van der Waals functional that was trained on molecules, solids and surfaces, with spin. DFT starts from a learned potential's guess (PET-MAD or PET-OMat) where that lies near the starting structure, and from the starting structure too where the guess goes far. A few collinear magnetic orders are tried wherever a moment survives, and the relaxation keeps the starting symmetry unless such an order lowers it. All this is at 0 K, for perfectly ordered crystals, without zero-point energy, spin–orbit coupling or a Hubbard U. VASP gives the energies, forces and stresses, and our own optimiser moves the atoms and the cell, with the stress corrected for the finite cutoff."}, "structure": {"cell": {"a": 4.679, "c": 14.731}, "sites": [["Fe", "6b", 0, 0, 0], ["B", "6a", 0, 0, 0.25], ["O", "18e", 0.2961, 0, 0.25]], "relaxed_in": "BEEF-vdW", "starting_structure": "a measured one from the Crystallography Open Database", "before_relaxation": {"space_group": "R-3c", "cell": {"a": 4.626, "c": 14.493}, "sites": [["Fe", "6b", 0, 0, 0], ["B", "6a", 0, 0, 0.25], ["O", "18e", 0.2981, 0, 0.25]]}}, "values": {"volume_Å3_per_atom": 9.31, "density_g_per_cm3": 4.09, "formation_energy_eV_per_atom": -1.816, "band_gap_eV": 0.98, "least_direct_gap_eV": 0.98, "magnetic_order": "antiferromagnetic", "net_spin_moment_μB_per_formula_unit": 0.0, "largest_atomic_spin_moment_μB": 3.8}, "measured": ["Measured at an unlisted temperature: a = 4.626 Å and c = 14.493 Å (Diehl, Solid State Communications, 1975; COD 1511131). The relaxed volume is 4.0% larger. In the measured cell, the relaxed fractional coordinates put every atom within 0.01 Å of its measured place."], "notes_on_the_results": {"notes": ["Relaxed FeBO₃: space group R-3c, 10 atoms in the primitive cell, 9.31 Å³ per atom, 4.09 g/cm³", "Neighbours: Fe has 6 O at 2.06 Å [FeO₆ octahedron]. B has 3 O at 1.39 Å. O has 1 B at 1.39 Å and 2 Fe at 2.06 Å. The shortest Fe–Fe distance is 3.65 Å.", "Formation energy: −1.816 eV per atom, from ferromagnetic bcc Fe (space group Im-3m), α-rhombohedral B (space group R-3m) and O₂ molecules.", "Magnetism: antiferromagnetic, with no net moment. Spins are opposed in all of the Fe–Fe pairs at 3.65 Å and in none at 4.68 Å. The spins form alternating (001) layers, 2.5 Å apart. The moments within atomic spheres, whose radii are about 0.4 of each atom's shortest bond and so grow with it, are Fe ±3.80 μB.", "This is the lowest state found from seven collinear starts. On the structure relaxed from parallel spins, rougher runs with fewer k-points give the states these energies in meV per Fe, by the share of Fe–Fe pairs that are opposed: this order (all at 3.67 Å and none at 4.71 Å), −205; 2/3 at 3.67 Å and 2/3 at 4.71 Å, −144; half at 3.67 Å and 2/3 at 4.71 Å, −126; half at 3.67 Å and none at 4.71 Å, −115; parallel, 0. With each relaxed and with the full k-points, this state lies 210 meV per Fe below parallel spins. The list leaves out further states, from −98 up.", "Band gap (BEEF-vdW): 0.98 eV, direct, at the zone-boundary point k = (0.5, 0, 0.5). Here k is in the reciprocal axes of the conventional cell."]}, "run_times": {"this_calculation": ["VASP, BEEF-vdW single point, 8 runs (10 atoms): from 34 s (4×4×4 k-mesh, spin-polarised, light settings) to 2.7 min (200 k-points, spin-polarised) on 16 vCPUs, summing to 9.8 min.", "VASP, BEEF-vdW single point, 4 runs (20 atoms, spin-polarised, light settings): from 57 s (50 k-points) to 2.0 min (64 k-points) on 32 vCPUs, summing to 5.8 min.", "The learned potential PET-OMat, finite-difference Hessian to precondition DFT's relaxation, 4 runs (10 atoms): 7 to 9 s each on 4 vCPUs (Intel Xeon), summing to 32 s.", "VASP, BEEF-vdW relaxation, 4 runs (10 atoms, spin-polarised, 3 steps): from 2.1 min (4×4×4 k-mesh) to 4.4 min (200 k-points) on 16 vCPUs (AMD EPYC), summing to 12 min.", "VASP, BEEF-vdW single point with band energies (10 atoms, 245 k-points, bands at 245 k-points, spin-polarised): 3.7 min on 16 vCPUs (Intel Xeon).", "Together these used 9.9 vCPU-hours."]}}